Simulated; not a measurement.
{"material": "amorphous Ta₂O₅", "defect": "interstitial O", "method": "These results are calculated by density functional theory, in the hybrid HSE06 unless a key names another functional. The film is modelled by 6 periodic cells, with no surface, which were chosen from 8 for a low energy and a wide gap. First the learned potential PET-MAD-S 1.6 quenched them from the melt at about 70 K/ps, with springs to keep hot anions from pairing. r²SCAN then aged each by keeping whichever of over 100 local disturbances lowered it, and r²SCAN+rVV10 relaxed it to zero stress. Plain r²SCAN then relaxed its atoms once more. Each site is a random hollow of a cell. The film only relaxes about the defect, and isn't melted or annealed with it. The search can move the defect by a bond or more, and to another place at each charge. Our plane-wave PAW DFT code relaxed each charge at fixed volume and spin, first in r²SCAN (500 eV) from distorted starts and from the neighbouring charges' structures, and then in HSE06 (450 eV) from the best of those, at Γ. Spin–orbit coupling and zero-point motion are left out. Charged cells have Kumagai and Oba's correction, and vertical levels that of Gake et al., both in our own code, with the film's dielectric constants from perturbation theory in r²SCAN, at Γ in one to three of its cells.", "known_error": "In our tests, mostly on vacancies, H and main-group guests in oxides and nitrides, a site's thermodynamic level in HSE06 moved by 0.05 eV in VASP at the same structures (root mean square), by 0.2 in a cell four times as large, and by 0.2 with 60% more starts, which moved a mean of six sites by 0.1. Most hardly moved, and a few by 1 eV or more. Those starts moved HSE06's vertical levels by 0.4 eV, and formation energies in both HSE06 and r²SCAN by 0.2, apart from two sites in Si₃N₄. Where we compared them, HSE06's gaps of such cells lay from about 1.5 eV under measured ones (SiO₂ and AlN) to about 1 over (Nb₂O₅), so whether a level near an edge is in a real film's gap isn't settled.", "check_against_measurements": "In HSE06, eleven vertical levels in amorphous oxides were 0.9 eV from measured absorption, photoemission and detrapping energies (root mean square), which misses our bar of 0.6, though an absorption also has the attraction that these leave out. The error in a change was 1.2 eV, against 2.1 for predicting none. HSE06's thermodynamic levels in two silicate glasses failed against redox potentials in melts: under 80% of pairs were in order, and changes were worse than predicting none. A melt compensates each charge and these cells don't, and the errors follow the defect's charge, by about 1 eV for each unit.", "definitions": "A level is the Fermi level at which two relaxed charges are equal in energy, whatever barrier lies between them. A vertical level keeps the atoms of its first charge, and has no attraction between electron and hole. Each method's edges are its own highest filled and lowest empty levels of the same cell with nothing added. They can be tail states, and they and the film's own traps can lie on the miscoordinated atoms that a fast quench leaves. U is the level at which a charge gains an electron less that at which it loses one. It is given only at sites where every carrier is on or beside the defect, so its mean needn't be the difference of the mean levels. A carrier counts as spread if under about half of it lies in a sphere of 15 atoms' volume. So small a cell can't hold a shallow, hydrogen-like state. A state with no unpaired electron is spin-restricted. Each method has its own state of each charge, which is the lowest that it found, except that one with a spread carrier has to be 0.7 eV lower to count, and one with a carrier trapped elsewhere 0.5 eV. Charges that weren't tried can be lower, as the film itself can trap further carriers. A bond is any contact within 0.45 Å of the covalent radii's sum that no third atom bridges at over 80°. Formation energies have the Fermi level at the method's own valence edge, and exchange atoms with O₂ molecules. They leave out what the glass itself gained, where undoing the defect shows a gain. An atom's spin or share is that in its Voronoi cell.", "charges_tried": ["+1", "0", "−1", "−2"], "site": "3 of 6", "place_angstrom": [2.03, 3.42, 6.93], "the_host_cells_atoms_by_number_of_bonds_in_r2scan": {"O": {"2": 53, "3": 22}, "Ta": {"5": 11, "6": 16, "7": 3}}, "structure_before_relaxing_made_from_the_r2scan_host": {"lattice_angstrom": [[11.624, -0.407, 0.183], [-0.397, 11.579, -0.076], [0.184, -0.077, 10.814]], "positions_angstrom": {"O1": [2.91, 5.74, 5.23], "O2": [9.47, 3.87, 9.41], "O3": [9.46, 6.57, 5.04], "O4": [4.05, 11.35, 11.11], "O5": [1.87, 8.79, 4.01], "O6": [4.8, 4.68, 3.79], "O7": [8.58, 9.22, 6.25], "O8": [9.9, 10.97, 2.96], "O9": [0.18, 5.49, 5.6], "O10": [2.19, 9.93, 1.69], "O11": [-0.23, 8.32, 6.18], "O12": [9.39, 3.57, 1.46], "O13": [-0.16, 4.14, 3.32], "O14": [2.23, 11.22, 5.72], "O15": [3.24, 1.93, 1.43], "O16": [4.48, 6.99, 6.96], "O17": [4.44, 8.81, 9.88], "O18": [5.48, 8.97, 5.09], "O19": [1.56, 3.87, 1.14], "O20": [4.92, 6.21, 9.63], "O21": [5.24, 0.93, 8.6], "O22": [9.74, 9.31, 0.92], "O23": [8.48, 1.84, 3.33], "O24": [10.16, 2.31, 7.24], "O25": [7.59, 8.34, 3.46], "O26": [4.18, 1.59, 3.75], "O27": [10.09, -0.37, 7.92], "O28": [4.41, 3.44, 9.27], "O29": [1.49, 6.33, 2.96], "O30": [11.2, 1.51, 1.53], "O31": [-0.09, 6.08, 8.19], "O32": [5.13, 4.33, 6.66], "O33": [-0.27, 8.4, 2.58], "O34": [5.94, 2.55, 2.35], "O35": [7.23, 10.84, 2.43], "O36": [6.73, 3.68, 8.77], "O37": [1.76, 13.21, -1.05], "O38": [2.32, 7.27, 9.05], "O39": [6.88, 7.98, 7.79], "O40": [6.9, 8.16, 10.64], "O41": [7.65, 4.67, 3.51], "O42": [7.25, 4.02, 0.59], "O43": [9.58, 0.05, 10.85], "O44": [4.47, 10.83, 3.06], "O45": [11.07, 4.9, 0.4], "O46": [9.02, 6.4, 2.07], "O47": [0.69, 7.58, 11.17], "O48": [9.08, 4.74, 6.98], "O49": [2.39, 8.75, 6.8], "O50": [6.99, 10.84, 4.9], "O51": [8.37, 1.56, 9.04], "O52": [4.29, 4.05, 0.85], "O53": [3.9, 2.04, 6.41], "O54": [9.53, 7.35, 7.84], "O55": [-0.35, 10.74, 5.89], "O56": [5.95, 5.96, 11.87], "O57": [0.88, 0.93, 7.91], "O58": [3.18, -1.08, 8.9], "O59": [7.08, 11.04, 7.51], "O60": [3.07, 7.34, 1.13], "O61": [5.25, 8.53, 2.11], "O62": [0.72, -0.31, 0.19], "O63": [7.61, 5.75, 9.79], "O64": [0.04, 9.92, 8.49], "O65": [0.96, 2.04, 5.49], "O66": [4.92, 9.73, 7.63], "O67": [6.52, 6.42, 5.03], "O68": [2.02, 0.41, 3.39], "O69": [6.92, -0.78, 10.13], "O70": [1.96, 4.55, 9.61], "O71": [7.03, 2.34, 6.74], "O72": [9.84, 0.5, 5.37], "O73": [8.9, 9.35, 9.11], "O74": [9.72, 6.78, 10.38], "O75": [2.49, 3.43, 3.85], "Ta76": [10.29, 7.63, 1.27], "Ta77": [10.3, 11.22, 1.13], "Ta78": [0.98, 6.12, 9.67], "Ta79": [8.75, 0.09, 3.91], "Ta80": [5.81, 4.73, 10.26], "Ta81": [4.82, 5.68, 5.52], "Ta82": [10.14, 9.24, 7.38], "Ta83": [10.43, 6.03, 6.7], "Ta84": [1.26, 9.54, 5.57], "Ta85": [11.37, 3.35, 1.74], "Ta86": [1.44, 5.05, 4.26], "Ta87": [9.15, 4.9, 10.83], "Ta88": [5.32, 2.56, 7.62], "Ta89": [5.12, -0.74, 9.55], "Ta90": [1.64, 8.18, 2.1], "Ta91": [2.95, 3.08, 10.59], "Ta92": [7.98, 7.63, 9.27], "Ta93": [4.91, 7.6, 0.51], "Ta94": [6.03, 9.7, 3.36], "Ta95": [8.53, -0.27, 9.2], "Ta96": [7.65, 3.27, 2.39], "Ta97": [1.54, -0.26, 9.19], "Ta98": [6.67, 9.5, 6.53], "Ta99": [4.18, 3.25, 2.73], "Ta100": [2.67, 1.37, 5.02], "Ta101": [3.47, 0.06, 2.2], "Ta102": [11.16, 0.83, 6.7], "Ta103": [8.04, 6.6, 3.88], "Ta104": [8.47, 3.08, 7.84], "Ta105": [3.69, 8.22, 8.07], "O106": [2.03, 3.42, 6.93]}}, "gap_in_hse06_ev": 4.79, "gap_in_r2scan_ev": 3.71, "levels": [{"charges": "+1/0", "above_valence_edge_in_hse06_ev": 1.33, "below_conduction_edge_in_hse06_ev": 3.47, "above_valence_edge_in_r2scan_ev": 0.5}, {"charges": "0/−1", "above_valence_edge_in_hse06_ev": 2.13, "below_conduction_edge_in_hse06_ev": 2.66, "above_valence_edge_in_r2scan_ev": 1.22}, {"charges": "−1/−2", "above_valence_edge_in_hse06_ev": 1.4, "below_conduction_edge_in_hse06_ev": 3.39, "above_valence_edge_in_r2scan_ev": 0.71}, {"charges": "0/−2", "above_valence_edge_in_hse06_ev": 1.77, "below_conduction_edge_in_hse06_ev": 3.03, "above_valence_edge_in_r2scan_ev": 0.97}], "vertical_levels": [{"from_charge": "+1", "to_charge": "0", "above_valence_edge_in_hse06_ev": 3.29, "below_conduction_edge_in_hse06_ev": 1.5}, {"from_charge": "−1", "to_charge": "−2", "above_valence_edge_in_hse06_ev": 3.07, "below_conduction_edge_in_hse06_ev": 1.72}, {"from_charge": "−2", "to_charge": "−1", "above_valence_edge_in_hse06_ev": 0.08, "below_conduction_edge_in_hse06_ev": 4.72}], "u_by_charge_in_hse06_ev": {"0": 0.8, "−1": -0.73}, "states_in_hse06": [{"charge": "+1", "unpaired_electrons": 1, "carriers": "on or beside the defect", "lowest_of_the_charges_tried_at_fermi_levels": "below 1.33 eV", "formation_energy_in_hse06_ev": -0.18, "formation_energy_in_r2scan_ev": 0.42, "correction_included_in_hse06_ev": 0.15, "bonds_of_the_added_O": "O at 1.30, Ta at 2.29 Å", "O_atoms_that_moved_over_1.2_angstrom_and_may_have_moved_the_defect": 1, "new_bonds_between_anions": ["O57–O106 at 1.30 Å"], "atoms_with_most_spin": [{"atom": "O106", "spin": 0.63}, {"atom": "O57", "spin": 0.35, "from_the_added_atom_angstrom": 1.3, "bonds": "O at 1.30, Ta at 2.12, Ta at 2.19 Å"}], "unpaired_electrons_tried_in_either_method": [1, 3], "starts": {"HSE06": 1, "r²SCAN": 26}, "largest_force_ev_per_angstrom": 0.018, "relaxed_positions_of_atoms_that_moved_over_0.15_angstrom": {"O8": [9.78, 10.92, 2.87], "O24": [9.89, 2.32, 6.9], "O58": [3.21, -1.22, 9.02], "O62": [0.85, -0.38, 0.31], "O64": [0.08, 10.13, 8.48], "O72": [9.86, 0.48, 5.16], "Ta79": [8.62, 0.06, 3.78], "Ta97": [1.69, -0.31, 9.37], "Ta102": [11.02, 0.85, 6.52], "O106": [0.44, 2.14, 8.17]}}, {"charge": "0", "unpaired_electrons": 0, "carriers": "on or beside the defect", "lowest_of_the_charges_tried_at_fermi_levels": "above 1.33 eV and below 1.77 eV", "formation_energy_in_hse06_ev": 1.14, "formation_energy_in_r2scan_ev": 0.92, "bonds_of_the_added_O": "O at 1.46, Ta at 2.13, Ta at 2.25 Å", "O_atoms_that_moved_over_1.2_angstrom_and_may_have_moved_the_defect": 1, "new_bonds_between_anions": ["O65–O106 at 1.46 Å"], "other_minima": [{"uncorrected_energy_over_this_in_hse06_ev": 0.14, "unpaired_electrons": 0}, {"uncorrected_energy_over_this_in_hse06_ev": 0.3, "unpaired_electrons": 0}], "unpaired_electrons_tried_in_either_method": [0, 2], "starts": {"HSE06": 3, "r²SCAN": 27}, "largest_force_ev_per_angstrom": 0.031, "relaxed_positions_of_atoms_that_moved_over_0.15_angstrom": {"O1": [2.89, 5.59, 5.35], "O65": [0.62, 1.75, 4.87], "O106": [1.15, 2.64, 5.89]}}, {"charge": "−1", "unpaired_electrons": 1, "carriers": "on or beside the defect", "formation_energy_in_hse06_ev": 3.28, "formation_energy_in_r2scan_ev": 2.14, "correction_included_in_hse06_ev": -0.01, "bonds_of_the_added_O": "Ta at 2.07, Ta at 2.09, Ta at 2.18 Å", "O_atoms_that_moved_over_1.2_angstrom_and_may_have_moved_the_defect": 3, "atoms_with_most_spin": [{"atom": "O75", "spin": 0.75, "from_the_added_atom_angstrom": 2.1, "bonds": "Ta at 2.02, Ta at 2.17 Å"}, {"atom": "O106", "spin": 0.22}], "other_minima": [{"uncorrected_energy_over_this_in_hse06_ev": 0.25, "unpaired_electrons": 1}], "unpaired_electrons_tried_in_either_method": [1], "starts": {"HSE06": 2, "r²SCAN": 27}, "largest_force_ev_per_angstrom": 0.054, "relaxed_positions_of_atoms_that_moved_over_0.15_angstrom": {"O1": [2.99, 5.89, 5.02], "O5": [1.89, 8.95, 3.98], "O6": [4.92, 4.6, 3.88], "O8": [9.75, 10.74, 2.95], "O13": [0.04, 4.14, 3.13], "O19": [0.97, 3.0, 0.39], "O22": [9.66, 9.28, 0.78], "O23": [8.32, 1.87, 3.37], "O29": [1.22, 6.63, 3.05], "O30": [10.73, 1.38, 1.92], "O33": [-0.28, 8.74, 2.46], "O37": [2.16, 13.07, -1.23], "O52": [4.34, 3.93, 0.72], "O57": [0.8, 0.98, 8.02], "O62": [0.64, -0.1, 0.17], "O70": [2.15, 4.72, 9.89], "O75": [2.55, 4.53, 2.32], "Ta85": [11.22, 3.18, 1.65], "Ta86": [1.5, 5.17, 4.11], "O106": [2.51, 3.36, 4.11]}}, {"charge": "−2", "unpaired_electrons": 0, "lowest_of_the_charges_tried_at_fermi_levels": "above 1.77 eV", "formation_energy_in_hse06_ev": 4.68, "formation_energy_in_r2scan_ev": 2.85, "correction_included_in_hse06_ev": 0.12, "bonds_of_the_added_O": "Ta at 2.04, Ta at 2.08, Ta at 2.10 Å", "O_atoms_that_moved_over_1.2_angstrom_and_may_have_moved_the_defect": 3, "other_minima": [{"uncorrected_energy_over_this_in_hse06_ev": 0.34, "unpaired_electrons": 0}], "unpaired_electrons_tried_in_either_method": [0], "starts": {"HSE06": 3, "r²SCAN": 13}, "largest_force_ev_per_angstrom": 0.013, "relaxed_positions_of_atoms_that_moved_over_0.15_angstrom": {"O1": [3.02, 5.97, 4.98], "O4": [4.16, 11.45, 11.18], "O5": [1.9, 8.99, 3.98], "O6": [4.95, 4.6, 3.92], "O8": [9.73, 10.77, 2.95], "O9": [0.27, 5.51, 5.45], "O10": [2.17, 10.11, 1.63], "O13": [0.09, 4.11, 3.13], "O19": [0.99, 3.05, 0.41], "O22": [9.62, 9.29, 0.78], "O23": [8.29, 1.87, 3.36], "O29": [1.18, 6.69, 3.04], "O30": [10.73, 1.4, 1.89], "O33": [-0.28, 8.82, 2.43], "O34": [5.83, 2.67, 2.29], "O37": [2.15, 13.08, -1.22], "O52": [4.37, 3.89, 0.68], "O57": [0.79, 0.99, 8.03], "O60": [3.08, 7.51, 1.2], "O62": [0.61, -0.1, 0.15], "O70": [2.15, 4.73, 9.86], "O75": [2.66, 4.7, 2.35], "Ta83": [10.62, 5.98, 6.67], "Ta85": [11.22, 3.19, 1.65], "Ta86": [1.62, 5.16, 3.98], "Ta90": [1.62, 8.35, 2.1], "Ta99": [4.02, 3.41, 2.8], "O106": [2.59, 3.33, 4.31]}}]}